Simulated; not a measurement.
{"formula": "CsRb2Ag3Sb2", "space_group": "R-3m", "property": "spin–orbit splittings at the band edges", "method": {"name": "r²SCAN with spin–orbit coupling", "program": "dft", "known_error": "In our tests on 11 semiconductors with no atom heavier than tellurium, r²SCAN's split-off energies were typically 5% under the measured ones (in Carrier and Wei, arXiv:cond-mat/0403409), while its gaps are usually too narrow, and its spin splittings have had only one test against measurement (Sakano et al., arXiv:1205.3005)."}, "notes": ["The bands, and so the gap, were made self-consistent with spin–orbit coupling, with no atom moved.", "The crystal has an inversion, which with time reversal keeps every level twofold, so no band's spins are split.", "Coordinates of k are in the reciprocal axes of the conventional cell.", "The remaining notes are on the crystal's structure and ground state.", "The gap in r²SCAN+rVV10 is typically 20 to 30% too narrow, by our tests."], "structure": {"cell": {"a": 6.372, "c": 22.941}, "sites": [["Cs", "3a", 0, 0, 0], ["Rb", "6c", 0, 0, 0.4139], ["Ag", "9d", 0.5, 0, 0.5], ["Sb", "6c", 0, 0, 0.2531]], "relaxed_in": "r²SCAN+rVV10", "starting_structure": "a calculated one from the Open Quantum Materials Database"}, "values": {"r²SCAN_gap_without_the_coupling_eV": 1.41, "r²SCAN_gap_with_the_coupling_eV": 1.39, "valence_top_at": "near k = (0.17, 0.42, 1)", "conduction_bottom_at": "zone-boundary point k = (0, 0, 1.5)", "valence_spin_splitting_meV": 0, "valence_spin_splitting_coefficient_α_eV_Å": 0, "conduction_spin_splitting_meV": 0, "conduction_spin_splitting_coefficient_α_eV_Å": 0}, "ground_state": {"method": "r²SCAN+rVV10", "program": "dft", "energy_above_hull_meV_per_atom": 0, "magnetic_order": "none"}, "notes_on_the_results": {"notes": ["Without the coupling, neither edge is a threefold level that lies clear of the other bands, so no split-off energy is given."]}, "run_times": {"this_property": ["r²SCAN single point, 2 runs (8 atoms): 7 s (36 k-points) and 10 s (196 k-points) on 4 vCPUs (AMD EPYC).", "r²SCAN single point with band energies, 2 runs (8 atoms, 36 k-points): 13 s (bands at 35 k-points) and 15 s (bands at 49 k-points) on 4 vCPUs (AMD EPYC).", "r²SCAN+SOC single point with band energies (8 atoms, 36 k-points, with a search for the band edges over many further k-points): 10 s on 16 vCPUs (AMD EPYC).", "Together these used 5.7 vCPU-minutes."]}}